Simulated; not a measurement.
{"property": "energy of a planar fault", "host": "AlN", "host_structure": "wurtzite", "fault": "I1 stacking fault on (0 0 0 1)", "series": ["The I1 stacking fault on (0 0 0 1) in wurtzite crystals", "Planar faults in wurtzite AlN"], "definition": "The energy is the excess over the perfect crystal, for each unit of the fault's area.", "method": "r²SCAN, with plane waves and PAW, in a periodic cell of 38 atoms with no vacuum, and one fault in its 47 Å. The stacking defines the structure, so none was searched for. The atoms and the cell relaxed along the normal, keeping the threefold symmetry. The plane waves faded out smoothly about a cutoff of 510 eV, with Gaussian smearing of 0.01 eV, and energies are taken to zero width. It was relaxed on 9×9×1 k-points, and its energy is on 15×15×1. The DFT code's search for lower electronic states ran on each final structure, and included magnetic ones. HSE06, PBEsol and LDA repeated it as single points on r²SCAN's structures, at 480, 480 and 480 eV. The structures were scaled by 1.002 for PBEsol and 0.994 for LDA, which brings the pure host to that functional's own volume. HSE06 took the coarser mesh, and its energies add r²SCAN's change from that to the finer one. TASK gave band edges alone. There is no spin–orbit coupling, and no vibration or temperature. Neighbours are listed out to 2.30 Å, or to 1.22 times the nearest one's distance if that is more.", "known_errors": "Against measured intrinsic, I2 and single Shockley faults in 20 semiconductors, the median error was 10% (6 mJ/m²) in r²SCAN, 11% in HSE06, 18% in PBEsol and 29% in LDA. r²SCAN missed by a factor of 1.7 to 4.6 in ZnO, where it was low, and in GaN, InN, BeO, ZnS and ZnSe, where it was high. Other stackings' energies weren't checked. Cells half as long again moved 14 faults' energies by 1.2 mJ/m² (0.5%) on average, and at most by 9 (2.5%).", "fault_energy_mJ_per_m2": {"r2SCAN": 106, "HSE06": 116, "PBEsol": 97.0, "LDA": 99.9}, "agreement": "The methods agree on the sign. They span 19, or 18% of their mean size.", "band_edges": {"about": "These are one-electron levels of the repeated cell, with no exciton. Each shift is from the perfect crystal's edge, aligned by the atoms' potentials midway between faults, and a narrowing over the gap means that the bands overlap. r²SCAN looked for the edges at the crystal's valleys and along lines of the plane's zone, and the other functionals took its best k-points, which are in the cell's first two reciprocal vectors. A share is a level's within 5 Å of a fault's middle, where 21% of the atoms lie. A level that the fault binds weakly or repels depends on the faults' spacing, and on the field that their steps of potential leave between them. A shift away from the gap comes from the repetition, and a lone fault has none. Against 12 measured falls of an exciton's energy at stacking faults, HSE06's narrowing had a median error of 23% (0.03 eV). It was within 15% for six of seven faults in 4H-SiC and 78% too large for the (4,1) fault, and 31 to 52% too small in GaN, ZnO and GaAs. Other boundaries' levels weren't checked. Cells half as long again moved five narrowings by 0.02 eV (14%) on average, and more than doubled 3C-SiC's, which is polar.", "HSE06": {"perfect_gap_eV": 5.596, "narrowing_eV": 0.051, "last_filled_level": {"shift_eV": 0.011, "share_near_a_fault": 0.22, "k_in_the_plane": [0.0, 0.0]}, "first_empty_level": {"shift_eV": -0.041, "share_near_a_fault": 0.3, "k_in_the_plane": [0.0, 0.0]}}, "r2SCAN": {"perfect_gap_eV": 4.906, "narrowing_eV": 0.051, "last_filled_level": {"shift_eV": 0.012, "share_near_a_fault": 0.22, "k_in_the_plane": [0.0, 0.0]}, "first_empty_level": {"shift_eV": -0.039, "share_near_a_fault": 0.29, "k_in_the_plane": [0.0, 0.0]}}, "TASK": {"perfect_gap_eV": 5.904, "narrowing_eV": 0.066, "last_filled_level": {"shift_eV": 0.016, "share_near_a_fault": 0.22, "k_in_the_plane": [0.0, 0.0]}, "first_empty_level": {"shift_eV": -0.05, "share_near_a_fault": 0.31, "k_in_the_plane": [0.0, 0.0]}}, "agreement_on_the_narrowing": "The methods agree on the sign. They span 0.015, or 27% of their mean size."}, "rise_in_an_electron's_potential_energy_across_the_fault_towards_the_cation_face_eV": {"r2SCAN": -0.292, "HSE06": -0.29, "PBEsol": -0.277, "LDA": -0.282}, "at_the_fault_r2SCAN": {"energy_for_each_cell_of_the_plane_meV": 55.2, "area_of_that_cell_ang2": 8.36, "on_the_coarser_mesh_mJ_per_m2": 106, "expansion_along_the_normal_ang": 0.035, "before_relaxing_mJ_per_m2": 112, "layers_by_cubic_or_hexagonal_stacking": "hhhhhhhhhchhhhhhhhh", "nearest_inequivalent_atoms": [{"element": "N", "height_ang": -4.04, "stacking": "hexagonal", "neighbours_ang": "3 Al at 1.889, 1 Al at 1.899", "bader_charge_e": -2.5}, {"element": "Al", "height_ang": -3.45, "stacking": "hexagonal", "neighbours_ang": "3 N at 1.889, 1 N at 1.899", "bader_charge_e": 2.5}, {"element": "N", "height_ang": -1.55, "stacking": "hexagonal", "neighbours_ang": "3 Al at 1.889, 1 Al at 1.899", "bader_charge_e": -2.5}, {"element": "Al", "height_ang": -0.96, "stacking": "cubic", "neighbours_ang": "3 N at 1.889, 1 N at 1.912", "bader_charge_e": 2.5}, {"element": "N", "height_ang": 0.95, "stacking": "cubic", "neighbours_ang": "3 Al at 1.893, 1 Al at 1.912", "bader_charge_e": -2.5}, {"element": "Al", "height_ang": 1.55, "stacking": "hexagonal", "neighbours_ang": "3 N at 1.893, 1 N at 1.898", "bader_charge_e": 2.5}, {"element": "N", "height_ang": 3.45, "stacking": "hexagonal", "neighbours_ang": "3 Al at 1.889, 1 Al at 1.898", "bader_charge_e": -2.5}, {"element": "Al", "height_ang": 4.04, "stacking": "hexagonal", "neighbours_ang": "3 N at 1.889, 1 N at 1.899", "bader_charge_e": 2.5}]}, "perfect_crystal_r2SCAN": {"space_group": "P6_3mc (186)", "unstrained_cell_to_which_the_indices_refer": {"a_ang": 3.107, "b_ang": 3.107, "c_ang": 4.979, "alpha": 90.0, "beta": 90.0, "gamma": 120.0}, "bulk_modulus_at_fixed_shape_and_sites_GPa": 211, "unstrained_gap_eV": 4.91, "atoms": [{"element": "N", "neighbours_ang": "3 Al at 1.888, 1 Al at 1.900", "bader_charge_e": -2.5}, {"element": "Al", "neighbours_ang": "3 N at 1.888, 1 N at 1.900", "bader_charge_e": 2.5}]}, "structure_r2SCAN": {"space_group": "R3m (160)", "cell_ang": [[3.107, 0.0, 0.0], [1.554, 2.691, 0.0], [-1.554, 0.897, 47.335]], "atoms_ang": ["Al 0.000 0.000 -0.016", "N 1.554 2.691 1.883", "Al 1.554 0.897 2.474", "N 1.554 0.897 4.373", "Al 1.554 2.691 4.964", "N 1.554 2.691 6.863", "Al 1.554 0.897 7.454", "N 1.554 0.897 9.353", "Al 1.554 2.691 9.944", "N 1.554 2.691 11.843", "Al 1.554 0.897 12.434", "N 1.554 0.897 14.333", "Al 1.554 2.691 14.924", "N 1.554 2.691 16.823", "Al 1.554 0.897 17.414", "N 1.554 0.897 19.313", "Al 1.554 2.691 19.904", "N 1.554 2.691 21.803", "Al 1.554 0.897 22.394", "N 1.554 0.897 24.306", "Al 0.000 1.794 24.909", "N 0.000 1.794 26.808", "Al 1.554 0.897 27.398", "N 1.554 0.897 29.297", "Al 0.000 1.794 29.888", "N 0.000 1.794 31.787", "Al 1.554 0.897 32.378", "N 1.554 0.897 34.277", "Al 0.000 1.794 34.868", "N 0.000 1.794 36.767", "Al 1.554 0.897 37.358", "N 1.554 0.897 39.257", "Al 0.000 1.794 39.848", "N 0.000 1.794 41.747", "Al 1.554 0.897 42.338", "N 1.554 0.897 44.237", "Al 0.000 1.794 44.828", "N 0.000 1.794 46.727"]}, "run_times": ["r²SCAN relaxation of the perfect crystal, in the DFT code (4 atoms): 10 s on 8 vCPUs (AMD EPYC).", "r²SCAN relaxation of a fault, with single points of it and of the perfect crystal, in the DFT code (38 atoms): 101 s on 16 vCPUs (AMD EPYC).", "HSE06 single points on r²SCAN's structures, in the DFT code (38 atoms): 586 s on 16 vCPUs (Intel Xeon).", "PBEsol search for the perfect crystal's volume, in the DFT code (4 atoms): 4 s on 8 vCPUs (AMD EPYC).", "PBEsol single points on r²SCAN's structures, in the DFT code (38 atoms): 88 s on 16 vCPUs (Intel Xeon).", "LDA search for the perfect crystal's volume, in the DFT code (4 atoms): 4 s on 8 vCPUs (AMD EPYC).", "LDA single points on r²SCAN's structures, in the DFT code (38 atoms): 85 s on 16 vCPUs (Intel Xeon 6975P-C).", "TASK single points on r²SCAN's structures, in the DFT code (38 atoms): 144 s on 16 vCPUs (Intel Xeon 6975P-C)."]}